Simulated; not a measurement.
{"series": "Li through monolayer 1H-WSe₂ with no defect, under biaxial tension", "what_changes": "the strain", "about": "These values are gathered from the members' own records, and the series may have further members that aren't given here. A pair of members is compared in the methods that have both. The methods disagree on it if two put it in opposite orders, each by more than any stated margin, and it's otherwise too close to tell if one is within that margin. Signs are counted likewise. A percentage is null where the mean size is within the margin. Agreement between methods doesn't show that they're right.", "quantities": [{"quantity": "the barrier for one neutral atom to pass through, from where it lands on the upper face (0 where it falls into the opening; a low one can hide a deep trap, as it leaves out the energy to get away), in eV", "methods_and_checks": ["Plane-wave PAW DFT in our DFT code, on a neutral, free-standing sheet. r²SCAN+rVV10 (in TaS₂ and NbS₂, rev-vdW-DF2) relaxed the minima and paths, which the learned potential PET-MAD-S 1.6 proposed, and the other functionals are single points at its structures. The barriers are unchecked, as we found no measured one for a metal's passage through a known opening. Against related measurements, mostly on supported sheets or bulk crystals, r²SCAN+rVV10 missed two of our marks. Taking a top under the free atom's energy plus 0.3 eV as passable, it gave 4 of 5 reported outcomes (3 of them inferred with DFT's help), but not the only one that was blocked, Au at bilayer silica. For K on graphene it gave a binding 46% (0.46 eV) stronger, and a height just over 7% lower, than those on graphite, against marks of 25% and 7%. It met our marks on 6 bond lengths in graphene's holes (1.2% off on average; 4 are EXAFS fits of N-doped carbon powders) and on adatoms' sites and magnetism (5 of 6 right, but not Co's site). The search can miss a lower path or minimum. A second one, with other random starts and twice the effort, moved 5 of 58 random cases' barriers by over 0.1 eV: one down by 0.4 eV (53%), and four up by 8 to 14%. Another learned potential led DFT to a barrier over 0.1 eV lower in 2 of 27 (by 4 to 5%), and to such a deeper minimum in 1 of 28 (by 7% of its binding). Cells about twice as large moved 10 barriers by 0.05 eV on average (1.5% of their mean, but 45% of the smallest), and their binding energies by up to 7%, though the cases that depend most on the k-mesh weren't among them. In 4 cases VASP, on the same structures, differed by up to 0.02 eV in the barrier (at most 8%) and up to 0.13 eV in the binding energy (29% of that one)."], "members": [{"member": "0%", "r²SCAN+rVV10": 2.95, "HSE06+rVV10": 2.79, "rev-vdW-DF2": 3.02, "RPBE": 2.9}, {"member": "2%", "r²SCAN+rVV10": 2.68, "HSE06+rVV10": 2.5, "rev-vdW-DF2": 2.79, "RPBE": 2.66}, {"member": "4%", "r²SCAN+rVV10": 2.45, "HSE06+rVV10": 2.24, "rev-vdW-DF2": 2.6, "RPBE": 2.46}, {"member": "6%", "r²SCAN+rVV10": 2.2, "HSE06+rVV10": 1.99, "rev-vdW-DF2": 2.39, "RPBE": 2.25}], "agreement": {"margin": 0.1, "all methods": {"on_each_member's_sign": {"agree": 4, "disagree": 0}, "on_each_pair's_order": {"agree": 6, "disagree": 0}}, "HSE06+rVV10 against r²SCAN+rVV10": {"on_each_member's_sign": {"agree": 4, "disagree": 0}, "on_each_pair's_order": {"agree": 6, "disagree": 0}, "mean_difference": -0.19, "mean_absolute_difference_as_percent_of_the_mean_size": 7.4, "mean_absolute_difference_in_changes_between_members_as_percent_of_their_mean_size": 7.3}, "rev-vdW-DF2 against r²SCAN+rVV10": {"on_each_member's_sign": {"agree": 4, "disagree": 0}, "on_each_pair's_order": {"agree": 6, "disagree": 0}, "mean_difference": 0.13, "mean_absolute_difference_as_percent_of_the_mean_size": 5.1, "mean_absolute_difference_in_changes_between_members_as_percent_of_their_mean_size": 16.1}, "RPBE against r²SCAN+rVV10": {"on_each_member's_sign": {"agree": 4, "disagree": 0}, "on_each_pair's_order": {"agree": 6, "disagree": 0}, "mean_difference": -0.0025, "mean_absolute_difference_as_percent_of_the_mean_size": 1.3, "mean_absolute_difference_in_changes_between_members_as_percent_of_their_mean_size": 13.3}}}, {"quantity": "the atom's binding energy in the deepest minimum that was found at the opening with the sheet's atoms in their places, from the free atom (positive where it binds), in eV", "methods_and_checks": ["Plane-wave PAW DFT in our DFT code, on a neutral, free-standing sheet. r²SCAN+rVV10 (in TaS₂ and NbS₂, rev-vdW-DF2) relaxed the minima and paths, which the learned potential PET-MAD-S 1.6 proposed, and the other functionals are single points at its structures. The barriers are unchecked, as we found no measured one for a metal's passage through a known opening. Against related measurements, mostly on supported sheets or bulk crystals, r²SCAN+rVV10 missed two of our marks. Taking a top under the free atom's energy plus 0.3 eV as passable, it gave 4 of 5 reported outcomes (3 of them inferred with DFT's help), but not the only one that was blocked, Au at bilayer silica. For K on graphene it gave a binding 46% (0.46 eV) stronger, and a height just over 7% lower, than those on graphite, against marks of 25% and 7%. It met our marks on 6 bond lengths in graphene's holes (1.2% off on average; 4 are EXAFS fits of N-doped carbon powders) and on adatoms' sites and magnetism (5 of 6 right, but not Co's site). The search can miss a lower path or minimum. A second one, with other random starts and twice the effort, moved 5 of 58 random cases' barriers by over 0.1 eV: one down by 0.4 eV (53%), and four up by 8 to 14%. Another learned potential led DFT to a barrier over 0.1 eV lower in 2 of 27 (by 4 to 5%), and to such a deeper minimum in 1 of 28 (by 7% of its binding). Cells about twice as large moved 10 barriers by 0.05 eV on average (1.5% of their mean, but 45% of the smallest), and their binding energies by up to 7%, though the cases that depend most on the k-mesh weren't among them. In 4 cases VASP, on the same structures, differed by up to 0.02 eV in the barrier (at most 8%) and up to 0.13 eV in the binding energy (29% of that one)."], "members": [{"member": "0%", "r²SCAN+rVV10": 1.2, "HSE06+rVV10": 1.18, "rev-vdW-DF2": 1.03, "RPBE": 0.68}, {"member": "2%", "r²SCAN+rVV10": 1.51, "HSE06+rVV10": 1.51, "rev-vdW-DF2": 1.32, "RPBE": 0.98}, {"member": "4%", "r²SCAN+rVV10": 1.82, "HSE06+rVV10": 1.85, "rev-vdW-DF2": 1.62, "RPBE": 1.28}, {"member": "6%", "r²SCAN+rVV10": 2.1, "HSE06+rVV10": 2.15, "rev-vdW-DF2": 1.88, "RPBE": 1.55}], "agreement": {"margin": 0.1, "all methods": {"on_each_member's_sign": {"agree": 4, "disagree": 0}, "on_each_pair's_order": {"agree": 6, "disagree": 0}}, "HSE06+rVV10 against r²SCAN+rVV10": {"on_each_member's_sign": {"agree": 4, "disagree": 0}, "on_each_pair's_order": {"agree": 6, "disagree": 0}, "mean_difference": 0.015, "mean_absolute_difference_as_percent_of_the_mean_size": 1.5, "mean_absolute_difference_in_changes_between_members_as_percent_of_their_mean_size": 8.0}, "rev-vdW-DF2 against r²SCAN+rVV10": {"on_each_member's_sign": {"agree": 4, "disagree": 0}, "on_each_pair's_order": {"agree": 6, "disagree": 0}, "mean_difference": -0.195, "mean_absolute_difference_as_percent_of_the_mean_size": 11.8, "mean_absolute_difference_in_changes_between_members_as_percent_of_their_mean_size": 5.3}, "RPBE against r²SCAN+rVV10": {"on_each_member's_sign": {"agree": 4, "disagree": 0}, "on_each_pair's_order": {"agree": 6, "disagree": 0}, "mean_difference": -0.535, "mean_absolute_difference_as_percent_of_the_mean_size": 32.3, "mean_absolute_difference_in_changes_between_members_as_percent_of_their_mean_size": 3.3}}}]}